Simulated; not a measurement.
{"formula": "Ba5Zn", "space_group": "P4/mmm", "property": "a calculation that gave no result", "of": {"calculation": "magnetocrystalline anisotropy", "settings": {"functional": "r2SCAN", "self-consistent": false}}, "method": {"name": "magnetocrystalline anisotropy, for the crystal as relaxed in r²SCAN", "program": "dft"}, "notes": ["The remaining notes are on the crystal's structure and ground state.", "r²SCAN can give a metal moments that are too large, or that the real one lacks, and can choose the wrong order."], "caution": "The crystal's structure or ground state is in some doubt; see the notes after the results.", "structure": {"cell": {"a": 4.252, "c": 18.316}, "sites": [["Ba", "1a", 0, 0, 0], ["Ba", "2g", 0, 0, 0.3966], ["Ba", "2h", 0.5, 0.5, 0.1949], ["Zn", "1d", 0.5, 0.5, 0.5]], "relaxed_in": "r²SCAN", "starting_structure": "a calculated one from the Alexandria database"}, "ground_state": {"method": "r²SCAN", "program": "dft", "energy_above_hull_meV_per_atom": 6, "magnetic_order": "ferrimagnetic", "kind_of_order_is_decided_in_this_method": false}, "notes_on_the_results": {"notes": ["The anisotropy is not settled, since the spins' response to spin–orbit coupling could not be solved.", "The remaining notes are on the crystal's structure and ground state.", "The magnetic order is undecided, since a rougher run with opposed spins, which are slight within the atomic spheres, ended near or below parallel spins and wasn't followed up."]}, "run_times": {"this_calculation": ["r²SCAN single point with force-theorem magnetic anisotropy, stopped by an error (6 atoms, 144 k-points, spin-polarised): 2.8 min on 16 vCPUs (AMD EPYC)."]}}